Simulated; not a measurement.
{"material": "amorphous La₅₈Hf₄₂ oxide", "family": "amorphous high-κ oxides", "design": {"base": "Hf", "second": "La", "second_percent": 58, "third": null, "third_percent": 0, "fourth": null, "fourth_percent": 0, "nitrogen": 0}, "nominal_atomic_percent": {"Hf": 15.5, "La": 21.4, "O": 63.1}, "method": "One cell of this glass, which learned potentials quenched from the melt and DFT then relaxed. One cell's values scatter about the glass's. Springs kept the hot anions from pairing. So fast a quench leaves more disorder than a real glass has, and the composition may really crystallise or unmix. VASP then calculated the cells in r²SCAN+rVV10 at one k-point, without spin. A cell counts as relaxed if no force is over 0.15 eV/Å. A learned potential proposes how the ions follow a strain or a field, and directions in which it slides are pinned. That can leave one cell's modulus a fifth too high. The moduli are Voigt's averages, an upper bound. Neighbours are counted within 1.32 times the cation's usual distance to its three nearest anions, and their means are over the cations. The mean bond length averages each kind of bond's median. The formation energy is from the elements' crystals and molecules, whose runs had their own cutoff and k-meshes, with no correction. The electrons' responses are plain r²SCAN's. The spectrum is of independent electrons on a finer mesh, with the empty bands raised by HSE06's shift. Tauc's line is fitted where α is 30,000 to 200,000 per cm, and no gap is given where it ends well below the cells' lowest transitions. The index is at 633 nm, from ε∞ in a finite field, with that spectrum's dispersion.", "check_against_measurements": {"summary": "Against measurements on dense films and bulk glasses of oxides and oxynitrides, this method's mean error, and its root-mean-square error in a change, were: density 1% low and 5% (45 cases); Young's modulus 18% low and 21% (29 cases); index 1% high and 3% (34 cases); dielectric constant κ 3% low and 37% (76 cases); Tauc gap 13% low and 23% (31 cases, and 1 with no value). Over amorphous materials of all sorts, they were 1% high and 2% for 50 bond lengths, and 1% high and 13% for 53 coordination numbers. No formation energy or thermal conductivity was compared.", "properties": {"density": {"bar": "met", "least_change_taken_as_resolved": "12%"}, "Young's modulus": {"bar": "missed, with an error in a change of 21% (23% among films), against a bar of 11% and 64% for predicting no change", "least_change_taken_as_resolved": "26%"}, "refractive index": {"bar": "missed, with an error in a change of 4.1% among films, against a bar of 3.5% and 19% for predicting no change", "least_change_taken_as_resolved": "7%"}, "dielectric constant κ": {"bar": "missed, with an error in a change of 37% (45% among films), against a bar of 15% and 90% for predicting no change", "least_change_taken_as_resolved": "57%"}, "Tauc gap": {"bar": "missed, with an error in a change of 23%, against a bar of 9% and 39% for predicting no change", "least_change_taken_as_resolved": "26%"}, "mean bond length": {"bar": "missed, with an error in a change of 2.7% among films, against a bar of 2% and 22% for predicting no change", "least_change_taken_as_resolved": "4%"}, "mean coordination number": {"bar": "missed, with an error in a change of 13% (15% among films), against a bar of 10% and 69% for predicting no change", "least_change_taken_as_resolved": "17%"}}}, "known_limit": "In the comparison with measurements, five of nine films with much La or Zr had a calculated κ of 1.6 to 1.8 times the measured one, though two of LaLuO₃ had a third too little. So a rise in κ that comes from adding either may not be real.", "atoms_in_the_cell": {"Hf": 15, "La": 22, "O": 63}, "density_g_per_cm3": 7.366, "youngs_modulus_gpa": 96.601, "mean_coordination": 6.432, "mean_bond_length_angstrom": 2.337, "formation_energy_ev_per_atom": -3.731, "bulk_modulus_gpa": 89.849, "shear_modulus_gpa": 36.569, "failures": [], "structure_from_the_learned_potential": {"cubic_cell_side_angstrom": 11.508, "positions_angstrom": {"Hf": [[4.506, 7.78, 2.905], [9.389, 10.404, 8.396], [11.488, 0.896, 9.812], [6.586, 7.094, 5.503], [3.67, 4.809, 1.894], [9.798, 4.17, 1.556], [2.272, 2.794, 4.538], [1.682, 1.297, 1.893], [8.311, 3.528, 5.664], [6.447, 5.242, 0.13], [6.565, 4.626, 8.424], [0.946, 6.499, 1.942], [7.078, 7.619, 9.57], [4.199, 2.116, 11.348], [4.782, 4.292, 5.696]], "La": [[2.436, 6.992, 5.402], [8.008, 10.462, 4.47], [7.325, 1.329, 10.149], [1.487, 9.971, 7.763], [9.643, 3.824, 9.114], [9.765, 0.021, 1.166], [6.264, 1.37, 6.719], [10.785, 5.418, 4.455], [1.158, 3.965, 11.074], [5.948, 10.701, 1.046], [5.232, 9.858, 7.868], [2.308, 9.918, 0.141], [3.557, 11.034, 4.843], [6.956, 2.504, 2.566], [0.957, 4.519, 7.293], [3.175, 6.746, 9.199], [11.128, 7.907, 10.298], [0.03, 9.561, 3.471], [3.068, 1.903, 8.134], [10.981, 0.992, 5.551], [9.584, 7.42, 7.074], [8.199, 7.342, 2.258]], "O": [[10.039, 4.223, 6.544], [5.263, 6.203, 1.681], [2.718, 3.026, 1.249], [6.733, 5.194, 6.338], [0.966, 10.906, 1.842], [10.681, 10.578, 10.421], [4.202, 9.068, 1.455], [0.97, 5.835, 9.332], [1.344, 2.268, 6.273], [11.035, 8.839, 8.226], [8.504, 6.942, 4.91], [10.921, 0.158, 7.882], [1.84, 8.555, 9.866], [7.552, 11.323, 8.298], [0.588, 7.306, 3.768], [3.299, 8.288, 7.444], [7.81, 4.784, 1.498], [5.106, 3.84, 0.768], [9.175, 9.325, 2.461], [9.032, 3.914, 3.817], [6.36, 8.288, 3.738], [7.159, 3.872, 10.257], [3.17, 3.276, 10.044], [8.483, 1.553, 5.608], [0.416, 2.817, 9.011], [3.326, 0.48, 0.644], [1.414, 4.62, 4.881], [0.144, 6.593, 6.417], [0.619, 8.182, 0.95], [0.394, 1.586, 0.24], [9.167, 9.728, 6.514], [3.901, 2.368, 5.786], [6.624, 7.936, 7.291], [2.861, 6.491, 2.894], [5.98, 1.461, 0.632], [6.378, 3.097, 4.936], [3.858, 4.023, 3.765], [3.542, 11.294, 7.174], [5.144, 3.487, 7.635], [10.244, 4.598, 11.198], [7.887, 11.022, 11.504], [9.575, 1.689, 9.958], [1.828, 0.111, 9.47], [4.852, 6.31, 4.839], [5.601, 8.899, 9.895], [10.161, 6.265, 2.183], [4.93, 1.193, 9.607], [1.109, 10.574, 5.363], [8.2, 5.962, 8.636], [6.96, 0.196, 2.848], [8.754, 8.633, 9.276], [3.092, 1.189, 3.387], [0.665, 2.023, 3.5], [9.048, 2.278, 1.496], [7.788, 3.087, 7.764], [5.608, 5.974, 9.714], [3.255, 5.263, 6.945], [2.381, 5.751, 0.545], [10.092, 11.363, 3.797], [7.444, 7.06, 11.454], [5.9, 10.869, 5.685], [3.435, 8.815, 4.24], [0.323, 4.503, 1.977]]}}, "structure_relaxed_by_dft": {"cubic_cell_side_angstrom": 11.497, "positions_angstrom": {"Hf": [[4.508, 7.758, 2.886], [9.389, 10.407, 8.463], [11.468, 0.923, 9.816], [6.597, 7.065, 5.455], [3.676, 4.807, 1.891], [9.812, 4.182, 1.546], [2.262, 2.801, 4.537], [1.67, 1.299, 1.889], [8.319, 3.542, 5.667], [6.441, 5.225, 0.121], [6.563, 4.568, 8.407], [0.957, 6.491, 1.942], [7.031, 7.554, 9.522], [4.184, 2.11, 11.355], [4.776, 4.284, 5.679]], "La": [[2.451, 7.003, 5.388], [8.028, 10.422, 4.5], [7.292, 1.315, 10.175], [1.469, 9.969, 7.781], [9.633, 3.833, 9.12], [9.686, 0.001, 1.192], [6.291, 1.367, 6.668], [10.771, 5.441, 4.457], [1.177, 3.976, 11.059], [5.893, 10.766, 1.215], [5.271, 9.873, 7.848], [2.297, 9.902, 0.136], [3.52, 11.026, 4.879], [6.993, 2.565, 2.59], [0.97, 4.546, 7.301], [3.298, 6.833, 9.151], [11.196, 7.727, 10.253], [0.041, 9.557, 3.464], [3.073, 1.905, 8.134], [10.962, 0.99, 5.574], [9.545, 7.463, 7.075], [8.191, 7.333, 2.215]], "O": [[10.049, 4.212, 6.54], [5.286, 6.18, 1.696], [2.722, 3.024, 1.27], [6.721, 5.186, 6.335], [0.932, 10.902, 1.817], [10.564, 10.642, 10.409], [4.204, 9.047, 1.428], [0.948, 5.851, 9.342], [1.351, 2.276, 6.276], [10.988, 8.849, 8.277], [8.526, 6.911, 4.884], [10.928, 0.163, 7.885], [1.846, 8.546, 9.833], [7.512, 11.294, 8.307], [0.611, 7.315, 3.762], [3.281, 8.305, 7.367], [7.825, 4.8, 1.489], [5.086, 3.85, 0.728], [9.179, 9.314, 2.452], [9.034, 3.913, 3.811], [6.377, 8.283, 3.694], [7.205, 3.846, 10.248], [3.163, 3.266, 10.035], [8.499, 1.564, 5.594], [0.416, 2.823, 9.005], [3.313, 0.472, 0.671], [1.427, 4.636, 4.896], [0.133, 6.618, 6.426], [0.631, 8.154, 0.92], [0.396, 1.627, 0.241], [9.173, 9.749, 6.525], [3.9, 2.356, 5.766], [6.645, 7.931, 7.216], [2.868, 6.487, 2.889], [5.955, 1.5, 0.687], [6.391, 3.11, 4.923], [3.862, 4.019, 3.76], [3.548, 11.287, 7.211], [5.158, 3.421, 7.617], [10.265, 4.664, 11.18], [7.768, 10.961, 0.024], [9.541, 1.703, 9.917], [1.809, 0.1, 9.509], [4.86, 6.295, 4.803], [5.322, 8.592, 9.722], [10.177, 6.269, 2.169], [4.923, 1.181, 9.64], [1.102, 10.552, 5.376], [8.164, 5.967, 8.611], [7.046, 0.26, 2.895], [8.658, 8.64, 9.246], [3.081, 1.172, 3.392], [0.666, 2.023, 3.507], [9.051, 2.294, 1.475], [7.796, 3.067, 7.738], [5.597, 5.871, 9.698], [3.302, 5.259, 6.951], [2.391, 5.751, 0.551], [10.096, 11.346, 3.804], [7.4, 7.062, 11.419], [5.886, 10.841, 5.653], [3.449, 8.823, 4.212], [0.34, 4.493, 1.997]]}}, "run_times": ["melt and quench on the learned potential PET-MAD-S 1.6, 3 runs (103 atoms): 5,199 to 12,039 s each on 4 vCPUs (Intel Xeon).", "r²SCAN+rVV10 relaxation in VASP, 6 runs (100 to 103 atoms): 554 to 1,811 s each on 16 vCPUs (AMD EPYC, Intel Xeon).", "r²SCAN response to a field in VASP, 4 runs (103 atoms): 1,911 to 3,280 s each on 16 vCPUs (AMD EPYC, Intel Xeon).", "r²SCAN+rVV10 force constants in VASP, 4 runs (103 atoms): 1,433 to 2,779 s each on 16 vCPUs (AMD EPYC, Intel Xeon).", "r²SCAN+rVV10 elastic constants in VASP, 6 runs (100 to 103 atoms): 1,703 to 3,362 s each on 16 vCPUs (AMD EPYC, Intel Xeon).", "HSE06 levels in VASP, 4 runs (103 atoms): 433 to 660 s each on 16 vCPUs (AMD EPYC, Intel Xeon).", "r²SCAN optical spectrum in VASP, 4 runs (103 atoms): 1,077 to 1,917 s each on 16 vCPUs (AMD EPYC, Intel Xeon).", "melt and quench on the learned potential PET-MAD-S 1.6 (with VASP's single points, to correct its pressure), 3 runs (100 to 103 atoms): 4,587 to 7,165 s each on 4 vCPUs (Intel Xeon)."]}